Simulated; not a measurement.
{"formula": "SrMoN3", "space_group": "P1", "property": "electric field gradients and quadrupole couplings", "method": {"name": "r²SCAN", "program": "dft", "known_error": "In our tests on 74 crystals, 83 quadrupole couplings of various elements lay typically 10% from the measured ones, and within 25% four times in five, though small ones can be far off."}, "notes": ["The gradients are for atoms at rest. Vzz is the tensor's principal value of largest size. A coupling is the size of eQVzz/h, for the isotope's tabulated quadrupole moment Q (Stone, IAEA, INDC(NDS)-0833, 2021). A site's number counts its element's sites in the structure's order."], "caution": "Some of these results are doubtful; see the notes after them.", "structure": {"cell": {"a": 3.665, "b": 6.319, "c": 6.616, "alpha": 109.94, "beta": 96.42, "gamma": 90.7}, "sites": [["Sr", "1a", 0, 0, 0], ["Sr", "1a", 0.0637, 0.5366, 0.4672], ["Mo", "1a", 0.4763, 0.5125, 0.984], ["Mo", "1a", 0.5392, 0.037, 0.4802], ["N", "1a", 0.0642, 0.1056, 0.4229], ["N", "1a", 0.5127, 0.337, 0.1422], ["N", "1a", 0.5221, 0.8096, 0.1673], ["N", "1a", 0.5531, 0.8701, 0.6455], ["N", "1a", 0.6517, 0.3822, 0.6819], ["N", "1a", 0.9462, 0.4907, 0.8427]], "relaxed_in": "r²SCAN", "starting_structure": "a calculated one from the Alexandria database"}, "values": {"sites": {"Sr1": {"Vzz_1e21_V_per_m2": -6.75, "asymmetry": 0.28, "isotope": "87Sr", "quadrupole_coupling_size_MHz": 49.8, "highest_NQR_line_MHz": 8.24}, "Sr2": {"Vzz_1e21_V_per_m2": -5.77, "asymmetry": 0.33, "isotope": "87Sr", "quadrupole_coupling_size_MHz": 42.5, "highest_NQR_line_MHz": 7.03}, "Mo1": {"Vzz_1e21_V_per_m2": -11.4, "asymmetry": 0.38, "isotope": "95Mo", "quadrupole_coupling_size_MHz": 6.07, "highest_NQR_line_MHz": 1.77}, "Mo2": {"Vzz_1e21_V_per_m2": -13.8, "asymmetry": 0.29, "isotope": "95Mo", "quadrupole_coupling_size_MHz": 7.36, "highest_NQR_line_MHz": 2.17}, "N1": {"Vzz_1e21_V_per_m2": 4.42, "asymmetry": 0.51, "Vzz_axis": "at 90° to its shortest bond (to Mo)", "isotope": "14N", "quadrupole_coupling_size_MHz": 2.18, "highest_NQR_line_MHz": 1.91}, "N2": {"Vzz_1e21_V_per_m2": 2.6, "asymmetry": 0.87, "Vzz_axis": "at 84° to its shortest bond (to Mo)", "isotope": "14N", "quadrupole_coupling_size_MHz": 1.29, "highest_NQR_line_MHz": 1.25}, "N3": {"Vzz_1e21_V_per_m2": 2.63, "asymmetry": 0.9, "Vzz_axis": "at 87° to its shortest bond (to Mo)", "isotope": "14N", "quadrupole_coupling_size_MHz": 1.3, "highest_NQR_line_MHz": 1.27}, "N4": {"Vzz_1e21_V_per_m2": 3.06, "asymmetry": 0.66, "Vzz_axis": "at 89° to its shortest bond (to Mo)", "isotope": "14N", "quadrupole_coupling_size_MHz": 1.51, "highest_NQR_line_MHz": 1.38}, "N5": {"Vzz_1e21_V_per_m2": 8.01, "asymmetry": 0.51, "Vzz_axis": "towards a neighbouring N", "isotope": "14N", "quadrupole_coupling_size_MHz": 3.96, "highest_NQR_line_MHz": 3.48}, "N6": {"Vzz_1e21_V_per_m2": 6.44, "asymmetry": 0.69, "Vzz_axis": "towards a neighbouring N", "isotope": "14N", "quadrupole_coupling_size_MHz": 3.18, "highest_NQR_line_MHz": 2.94}}}, "ground_state": {"method": "r²SCAN", "program": "dft", "energy_above_hull_meV_per_atom": 54, "magnetic_order": "none"}, "notes_on_the_results": {"notes": ["By Löwdin's projections, N1's p orbital along the axis of Vzz holds 1.22 electrons, and the two across it 1.42 each on average; N5's p orbital along the axis of Vzz holds 1.07 electrons, and the two across it 1.45 each on average; N6's p orbital along the axis of Vzz holds 1.12 electrons, and the two across it 1.44 each on average. These counts move charge from anions to cations, so they compare only between sites with like neighbours, and to about 0.03 electron. In our tests such counts followed large changes of a gradient, but not always those of about 10%.", "Where the asymmetry is near 1, Vzz's sign and axis say little.", "The remaining notes are on the crystal's structure and ground state.", "Learned potentials relaxed some other structures of this formula and put them higher, and DFT didn't calculate them, so one may still be lower.", "At its size, the gap in r²SCAN is typically 20 to 40% too narrow, by our tests, and can be under half the real one."]}, "run_times": {"this_property": ["r²SCAN single point with electric field gradients (10 atoms, 270 k-points): 13 s on 16 vCPUs (AMD EPYC).", "r²SCAN single point (10 atoms, 270 k-points): 15 s on 16 vCPUs (AMD EPYC).", "Together these used 7.5 vCPU-minutes."]}}